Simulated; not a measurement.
{"formula": "Y4ZrIr5", "space_group": "P4/mmm", "property": "Mössbauer parameters", "of": {"nucleus": "193Ir"}, "method": {"name": "r²SCAN", "program": "dft", "known_error": "These runs use's own PAW data, which differ from the ground state's."}, "notes": ["Spin–orbit coupling is left out, which can move the gradients at and beside Ir. In our tests it moved some heavy elements' by next to nothing, and Bi's in Bi₂Se₃ by over half."], "caution": "Some of these results are doubtful; see the notes after them.", "values": {"sites": {"Ir1": {"isomer_shift_mm_per_s": 1.41, "quadrupole_splitting_mm_per_s": 1.71, "Vzz_1e21_V_per_m2": 11.1, "asymmetry": 0, "Vzz_axis": "along c"}, "Ir2": {"isomer_shift_mm_per_s": 1.36, "quadrupole_splitting_mm_per_s": -0.81, "Vzz_1e21_V_per_m2": -5.22, "asymmetry": 0, "Vzz_axis": "along c (towards a neighbouring Ir)"}, "Ir3": {"isomer_shift_mm_per_s": 1.42, "quadrupole_splitting_mm_per_s": 1.66, "Vzz_1e21_V_per_m2": 10.8, "asymmetry": 0, "Vzz_axis": "along c"}}, "mean_isomer_shift_mm_per_s": 1.39}, "structure": {"cell": {"a": 3.327, "c": 17.658}, "sites": [["Y", "2g", 0, 0, 0.1973], ["Y", "2g", 0, 0, 0.3991], ["Zr", "1a", 0, 0, 0], ["Ir", "1d", 0.5, 0.5, 0.5], ["Ir", "2h", 0.5, 0.5, 0.0873], ["Ir", "2h", 0.5, 0.5, 0.2961]], "relaxed_in": "r²SCAN", "starting_structure": "a calculated one from the Alexandria database"}, "ground_state": {"method": "r²SCAN", "program": "dft", "energy_above_hull_meV_per_atom": 19, "magnetic_order": "none"}, "notes_on_the_results": {"notes": ["The parameters are for atoms at rest. Velocities are for the γ ray of 73 keV. The splitting has the sign of eQVzz, for the ground level's tabulated quadrupole moment Q of +751 mb (Stone, IAEA, INDC(NDS)-0833, 2021). A site's number counts its element's sites in the structure's order.", "At Ir2, a coarser mesh of k-points changes the quadrupole splitting by 0.05 mm/s.", "By Löwdin's projections in the DFT code, Ir1's d orbitals hold 8.14 electrons, and dxy + dx²−y² − (dxz + dyz)/2 − dz² is −0.08, with z along the axis of Vzz; Ir2's d orbitals hold 8.10 electrons, and dxy + dx²−y² − (dxz + dyz)/2 − dz² is −0.06, with z along the axis of Vzz; Ir3's d orbitals hold 8.13 electrons, and dxy + dx²−y² − (dxz + dyz)/2 − dz² is −0.08, with z along the axis of Vzz. These counts move charge from anions to cations, so they compare only between sites with like neighbours, and to about 0.03 electron. A positive imbalance makes Vzz more positive, but uneven p orbitals, which aren't counted, often outweigh it.", "The isomer shift is against Ir metal, from the density at the nucleus by a straight line that is fitted to the measured shifts of 7 sites. So few sites make the known error itself unsure, and five of them are complex ions, which we calculated in salts of our own choice."]}, "run_times": {"this_property": ["r²SCAN single point with electric field gradients (10 atoms, 2,028 k-points): 98 s on 4 vCPUs (Intel Xeon).", "r²SCAN single point with electric field gradients on a coarser k-mesh as a check (10 atoms, 968 k-points): 51 s on 4 vCPUs (Intel Xeon).", "r²SCAN single point (10 atoms, 484 k-points): 26 s on 4 vCPUs (AMD EPYC).", "Together these used 12 vCPU-minutes."]}}